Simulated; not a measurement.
{"formula": "RhF3", "space_group": "Cmc2_1", "property": "electric field gradients and quadrupole couplings", "method": {"name": "r²SCAN", "program": "dft", "known_error": "In our tests on 74 crystals, 83 quadrupole couplings of various elements lay typically 10% from the measured ones, and within 25% four times in five, though small ones can be far off."}, "notes": ["The gradients are for atoms at rest. Vzz is the tensor's principal value of largest size. A site's number counts its element's sites in the structure's order."], "caution": "Some of these results are doubtful; see the notes after them.", "values": {"sites": {"Rh": {"Vzz_1e21_V_per_m2": -2.44, "asymmetry": 0.86}, "F1": {"Vzz_1e21_V_per_m2": 20.6, "asymmetry": 0.56, "Vzz_axis": "along a"}, "F2": {"Vzz_1e21_V_per_m2": 20.7, "asymmetry": 0.37, "Vzz_axis": "along a"}, "F3": {"Vzz_1e21_V_per_m2": 20.2, "asymmetry": 0.51, "Vzz_axis": "at 21° to its shortest bond (to Rh)"}, "F4": {"Vzz_1e21_V_per_m2": 20.3, "asymmetry": 0.49, "Vzz_axis": "at 21° to its shortest bond (to Rh)"}}}, "structure": {"cell": {"a": 7.596, "b": 10.523, "c": 5.308}, "sites": [["Rh", "8b", 0.245, 0.1247, 0], ["F", "4a", 0, 0.1569, 0.0909], ["F", "4a", 0, 0.4087, 0.4251], ["F", "8b", 0.2076, 0.0412, 0.6706], ["F", "8b", 0.2171, 0.2916, 0.8285]], "relaxed_in": "r²SCAN", "starting_structure": "a guess, made by putting other elements into another crystal's structure, and relaxing or resizing it with learned potentials"}, "ground_state": {"method": "r²SCAN", "program": "dft", "energy_above_hull_meV_per_atom": 91, "magnetic_order": "none"}, "notes_on_the_results": {"notes": ["By Löwdin's projections, F1's p orbital along the axis of Vzz holds 1.65 electrons, and the two across it 1.94 each on average; F2's p orbital along the axis of Vzz holds 1.67 electrons, and the two across it 1.95 each on average; F4's p orbital along the axis of Vzz holds 1.67 electrons, and the two across it 1.94 each on average. These counts move charge from anions to cations, so they compare only between sites with like neighbours, and to about 0.03 electron. In our tests such counts followed large changes of a gradient, but not always those of about 10%.", "Where the asymmetry is near 1, Vzz's sign and axis say little.", "The remaining notes are on the crystal's structure and ground state.", "The crystal lies 91 meV per atom above another structure of this formula, a measured one (COD 2310599) in space group R-3c.", "In our tests on compounds of Rh, Ir, Pd, Pt or Au with oxygen or a halogen, so narrow a gap in r²SCAN was typically 45 to 65% narrower than HSE06's, which may itself be too wide."]}, "run_times": {"this_property": ["r²SCAN single point with electric field gradients (16 atoms, 192 k-points): 36 s on 4 vCPUs (Intel Xeon).", "r²SCAN single point (16 atoms, 192 k-points): 59 s on 4 vCPUs (Intel Xeon).", "Together these used 6.3 vCPU-minutes."]}}